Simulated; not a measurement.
{"material": "amorphous ZrO₂", "defect": "C in place of O", "method": "These results are calculated by density functional theory, in the hybrid HSE06 unless a key names another functional. The film is modelled by 6 periodic cells, with no surface, which were chosen from 12 for a low energy and a wide gap. First the learned potential PET-MAD-S 1.6 quenched them from the melt at about 70 K/ps, with springs to keep hot anions from pairing. r²SCAN then aged each by keeping whichever of over 100 local disturbances lowered it, and r²SCAN+rVV10 relaxed it to zero stress. Plain r²SCAN then relaxed its atoms once more. Each site is a random O atom of a cell. The film only relaxes about the defect, and isn't melted or annealed with it, so an impurity that was there during growth may be bonded otherwise. Our plane-wave PAW DFT code relaxed each charge at fixed volume and spin, first in r²SCAN (500 eV) from distorted starts and from the neighbouring charges' structures, and then in HSE06 (450 eV) from the best of those, at Γ. Spin–orbit coupling and zero-point motion are left out. Charged cells have Kumagai and Oba's correction, and vertical levels that of Gake et al., both in our own code, with the film's dielectric constants from perturbation theory in r²SCAN, at Γ in one to three of its cells.", "known_error": "In our tests, mostly on vacancies, H and main-group guests in oxides and nitrides, a site's thermodynamic level in HSE06 moved by 0.05 eV in VASP at the same structures (root mean square), by 0.2 in a cell four times as large, and by 0.2 with 60% more starts, which moved a mean of six sites by 0.1. Most hardly moved, and a few by 1 eV or more. Those starts moved HSE06's vertical levels by 0.4 eV, and formation energies in both HSE06 and r²SCAN by 0.2, apart from two sites in Si₃N₄. Where we compared them, HSE06's gaps of such cells lay from about 1.5 eV under measured ones (SiO₂ and AlN) to about 1 over (Nb₂O₅), so whether a level near an edge is in a real film's gap isn't settled.", "check_against_measurements": "In HSE06, eleven vertical levels in amorphous oxides were 0.9 eV from measured absorption, photoemission and detrapping energies (root mean square), which misses our bar of 0.6, though an absorption also has the attraction that these leave out. The error in a change was 1.2 eV, against 2.1 for predicting none. HSE06's thermodynamic levels in two silicate glasses failed against redox potentials in melts: under 80% of pairs were in order, and changes were worse than predicting none. A melt compensates each charge and these cells don't, and the errors follow the defect's charge, by about 1 eV for each unit.", "definitions": "A level is the Fermi level at which two relaxed charges are equal in energy, whatever barrier lies between them. A vertical level keeps the atoms of its first charge, and has no attraction between electron and hole. Each method's edges are its own highest filled and lowest empty levels of the same cell with nothing added. They can be tail states, and they and the film's own traps can lie on the miscoordinated atoms that a fast quench leaves. U is the level at which a charge gains an electron less that at which it loses one. It is given only at sites where every carrier is on or beside the defect, so its mean needn't be the difference of the mean levels. A carrier counts as spread if under about half of it lies in a sphere of 15 atoms' volume. So small a cell can't hold a shallow, hydrogen-like state. A state with no unpaired electron is spin-restricted. Each method has its own state of each charge, which is the lowest that it found, except that one with a spread carrier has to be 0.7 eV lower to count, and one with a carrier trapped elsewhere 0.5 eV. Charges that weren't tried can be lower, as the film itself can trap further carriers. A bond is any contact within 0.45 Å of the covalent radii's sum that no third atom bridges at over 80°. Formation energies have the Fermi level at the method's own valence edge, and exchange atoms with graphite and O₂ molecules. They leave out what the glass itself gained, where undoing the defect shows a gain.", "charges_tried": ["+2", "+1", "0", "−1", "−2"], "sites": 6, "levels": [{"charges": "+2/+1", "above_valence_edge_in_hse06_ev": {"mean": 3.09, "standard_deviation": 0.28, "sites": 6}, "below_conduction_edge_in_hse06_ev": {"mean": 2.12, "standard_deviation": 0.27, "sites": 6}, "above_valence_edge_by_site_in_hse06_ev": [3.2, 3.23, 3.24, 2.91, 3.36, 2.61], "above_valence_edge_in_r2scan_ev": {"mean": 2.2, "standard_deviation": 0.27, "sites": 6}}, {"charges": "+1/0", "above_valence_edge_in_hse06_ev": {"mean": 3.18, "standard_deviation": 0.37, "sites": 6}, "below_conduction_edge_in_hse06_ev": {"mean": 2.02, "standard_deviation": 0.43, "sites": 6}, "above_valence_edge_by_site_in_hse06_ev": [3.33, 3.39, 3.47, 3.45, 2.93, 2.54], "above_valence_edge_in_r2scan_ev": {"mean": 2.38, "standard_deviation": 0.33, "sites": 6}, "notes_on_hse06": ["At 1 of the 6 sites neither charge is the lowest anywhere in the gap."]}, {"charges": "0/−1", "above_valence_edge_in_hse06_ev": {"mean": 3.44, "standard_deviation": 0.27, "sites": 6}, "below_conduction_edge_in_hse06_ev": {"mean": 1.77, "standard_deviation": 0.25, "sites": 6}, "above_valence_edge_by_site_in_hse06_ev": [3.03, 3.64, 3.52, 3.19, 3.75, 3.48], "above_valence_edge_in_r2scan_ev": {"mean": 2.51, "standard_deviation": 0.27, "sites": 6}, "notes_on_hse06": ["At 4 of the 6 sites neither charge is the lowest anywhere in the gap."]}, {"charges": "−1/−2", "above_valence_edge_in_hse06_ev": {"mean": 2.97, "standard_deviation": 0.27, "sites": 6}, "below_conduction_edge_in_hse06_ev": {"mean": 2.24, "standard_deviation": 0.25, "sites": 6}, "above_valence_edge_by_site_in_hse06_ev": [3.08, 2.78, 3.28, 2.54, 3.17, 2.96], "above_valence_edge_in_r2scan_ev": {"mean": 2.25, "standard_deviation": 0.23, "sites": 6}}, {"charges": "+2/0", "above_valence_edge_in_hse06_ev": {"mean": 3.14, "standard_deviation": 0.29, "sites": 6}, "below_conduction_edge_in_hse06_ev": {"mean": 2.07, "standard_deviation": 0.32, "sites": 6}, "above_valence_edge_by_site_in_hse06_ev": [3.26, 3.31, 3.35, 3.18, 3.15, 2.58], "above_valence_edge_in_r2scan_ev": {"mean": 2.29, "standard_deviation": 0.28, "sites": 6}}, {"charges": "+1/−1", "above_valence_edge_in_hse06_ev": {"mean": 3.31, "standard_deviation": 0.19, "sites": 6}, "below_conduction_edge_in_hse06_ev": {"mean": 1.9, "standard_deviation": 0.23, "sites": 6}, "above_valence_edge_by_site_in_hse06_ev": [3.18, 3.52, 3.5, 3.32, 3.34, 3.01], "above_valence_edge_in_r2scan_ev": {"mean": 2.44, "standard_deviation": 0.17, "sites": 6}, "notes_on_hse06": ["At 3 of the 6 sites neither charge is the lowest anywhere in the gap."]}, {"charges": "0/−2", "above_valence_edge_in_hse06_ev": {"mean": 3.2, "standard_deviation": 0.22, "sites": 6}, "below_conduction_edge_in_hse06_ev": {"mean": 2.0, "standard_deviation": 0.19, "sites": 6}, "above_valence_edge_by_site_in_hse06_ev": [3.05, 3.21, 3.4, 2.87, 3.46, 3.22], "above_valence_edge_in_r2scan_ev": {"mean": 2.38, "standard_deviation": 0.21, "sites": 6}}, {"charges": "+1/−2", "above_valence_edge_in_hse06_ev": {"mean": 3.2, "standard_deviation": 0.16, "sites": 6}, "below_conduction_edge_in_hse06_ev": {"mean": 2.01, "standard_deviation": 0.18, "sites": 6}, "above_valence_edge_by_site_in_hse06_ev": [3.14, 3.27, 3.43, 3.06, 3.28, 2.99], "above_valence_edge_in_r2scan_ev": {"mean": 2.38, "standard_deviation": 0.15, "sites": 6}}, {"charges": "+2/−2", "above_valence_edge_in_hse06_ev": {"mean": 3.17, "standard_deviation": 0.18, "sites": 6}, "below_conduction_edge_in_hse06_ev": {"mean": 2.04, "standard_deviation": 0.19, "sites": 6}, "above_valence_edge_by_site_in_hse06_ev": [3.16, 3.26, 3.38, 3.02, 3.3, 2.9], "above_valence_edge_in_r2scan_ev": {"mean": 2.33, "standard_deviation": 0.17, "sites": 6}}], "vertical_levels": [{"from_charge": "+2", "to_charge": "+1", "above_valence_edge_in_hse06_ev": {"mean": 4.52, "standard_deviation": 0.34, "sites": 4}, "below_conduction_edge_in_hse06_ev": {"mean": 0.64, "standard_deviation": 0.33, "sites": 4}, "above_valence_edge_by_site_in_hse06_ev": [4.29, null, 4.35, 4.42, null, 5.02], "notes_on_hse06": ["At 2 of the 6 sites there is no value, as a carrier lay away from the defect, the orbital nearest the gap wasn't the defect's, the changed state wasn't found on it, or a calculation failed. The mean leaves such sites out."]}, {"from_charge": "+1", "to_charge": "+2", "above_valence_edge_in_hse06_ev": {"mean": 1.66, "standard_deviation": 0.41, "sites": 6}, "below_conduction_edge_in_hse06_ev": {"mean": 3.55, "standard_deviation": 0.42, "sites": 6}, "above_valence_edge_by_site_in_hse06_ev": [2.07, 1.72, 1.99, 1.54, 1.69, 0.93]}, {"from_charge": "+1", "to_charge": "0", "above_valence_edge_in_hse06_ev": {"mean": 4.28, "standard_deviation": 0.4, "sites": 6}, "below_conduction_edge_in_hse06_ev": {"mean": 0.93, "standard_deviation": 0.41, "sites": 6}, "above_valence_edge_by_site_in_hse06_ev": [4.66, 4.64, 4.38, 4.37, 3.94, 3.67]}, {"from_charge": "0", "to_charge": "+1", "above_valence_edge_in_hse06_ev": {"mean": 1.66, "standard_deviation": 0.25, "sites": 6}, "below_conduction_edge_in_hse06_ev": {"mean": 3.55, "standard_deviation": 0.28, "sites": 6}, "above_valence_edge_by_site_in_hse06_ev": [1.75, 1.44, 2.03, 1.46, 1.86, 1.44]}, {"from_charge": "0", "to_charge": "−1", "above_valence_edge_in_hse06_ev": {"mean": 5.47, "sites": 1}, "below_conduction_edge_in_hse06_ev": {"mean": -0.12, "sites": 1}, "above_valence_edge_by_site_in_hse06_ev": [null, 5.47, null, null, null, null], "notes_on_hse06": ["At 5 of the 6 sites there is no value, as a carrier lay away from the defect, the orbital nearest the gap wasn't the defect's, the changed state wasn't found on it, or a calculation failed. The mean leaves such sites out.", "At 1 of the 6 sites it lies within the conduction band."]}, {"from_charge": "−1", "to_charge": "0", "above_valence_edge_in_hse06_ev": {"mean": 1.64, "standard_deviation": 0.16, "sites": 6}, "below_conduction_edge_in_hse06_ev": {"mean": 3.57, "standard_deviation": 0.2, "sites": 6}, "above_valence_edge_by_site_in_hse06_ev": [1.7, 1.74, 1.69, 1.63, 1.76, 1.32]}, {"from_charge": "−1", "to_charge": "−2", "above_valence_edge_in_hse06_ev": {"mean": 4.12, "standard_deviation": 0.19, "sites": 6}, "below_conduction_edge_in_hse06_ev": {"mean": 1.09, "standard_deviation": 0.21, "sites": 6}, "above_valence_edge_by_site_in_hse06_ev": [4.01, 4.11, 4.28, 3.95, 4.43, 3.96]}, {"from_charge": "−2", "to_charge": "−1", "above_valence_edge_in_hse06_ev": {"mean": 1.92, "standard_deviation": 0.24, "sites": 6}, "below_conduction_edge_in_hse06_ev": {"mean": 3.29, "standard_deviation": 0.23, "sites": 6}, "above_valence_edge_by_site_in_hse06_ev": [2.14, 1.69, 2.15, 1.57, 1.99, 1.97]}], "u_by_charge_in_hse06_ev": {"+1": {"mean": 0.09, "standard_deviation": 0.33, "sites": 6}, "0": {"mean": 0.25, "standard_deviation": 0.53, "sites": 6}, "−1": {"mean": -0.47, "standard_deviation": 0.32, "sites": 6}}, "states_in_hse06": [{"charge": "+2", "sites_by_where_its_carriers_lie": {"on or beside the defect": 6}, "sites_where_it_is_the_lowest_of_the_charges_tried_somewhere_in_the_gap": 6, "sites_by_unpaired_electrons": {"0": 6}, "sites_with_a_new_bond_between_anions": {"C–O": 6}, "bonds_of_the_added_C": {"Zr": {"mean_number": 2.7, "mean_length_angstrom": 2.43}, "O": {"mean_number": 1.5, "mean_length_angstrom": 1.38}}, "formation_energy_in_r2scan_ev": {"mean": 3.41, "standard_deviation": 0.61, "sites": 6}}, {"charge": "+1", "sites_by_where_its_carriers_lie": {"on or beside the defect": 6}, "sites_where_it_is_the_lowest_of_the_charges_tried_somewhere_in_the_gap": 3, "sites_by_unpaired_electrons": {"1": 6}, "sites_by_element_with_most_spin": {"C": 6}, "sites_with_a_new_bond_between_anions": {"C–O": 6}, "spin_on_the_added_C_where_the_state_has_unpaired_electrons": {"mean": 0.56, "standard_deviation": 0.06, "sites": 6}, "bonds_of_the_added_C": {"Zr": {"mean_number": 3.3, "mean_length_angstrom": 2.35}, "O": {"mean_number": 1.0, "mean_length_angstrom": 1.35}}, "formation_energy_in_r2scan_ev": {"mean": 5.61, "standard_deviation": 0.42, "sites": 6}}, {"charge": "0", "sites_by_where_its_carriers_lie": {"on or beside the defect": 6}, "sites_where_it_is_the_lowest_of_the_charges_tried_somewhere_in_the_gap": 2, "sites_by_unpaired_electrons": {"0": 6}, "sites_with_a_new_bond_between_anions": {"C–O": 6}, "bonds_of_the_added_C": {"Zr": {"mean_number": 3.3, "mean_length_angstrom": 2.29}, "O": {"mean_number": 1.0, "mean_length_angstrom": 1.48}}, "formation_energy_in_r2scan_ev": {"mean": 7.98, "standard_deviation": 0.45, "sites": 6}}, {"charge": "−1", "sites_by_where_its_carriers_lie": {"on or beside the defect": 6}, "sites_where_it_is_the_lowest_of_the_charges_tried_somewhere_in_the_gap": 0, "sites_by_unpaired_electrons": {"1": 6}, "sites_by_element_with_most_spin": {"C": 6}, "spin_on_the_added_C_where_the_state_has_unpaired_electrons": {"mean": 0.7, "standard_deviation": 0.03, "sites": 6}, "bonds_of_the_added_C": {"Zr": {"mean_number": 3.8, "mean_length_angstrom": 2.31}}, "formation_energy_in_r2scan_ev": {"mean": 10.49, "standard_deviation": 0.33, "sites": 6}}, {"charge": "−2", "sites_where_it_is_the_lowest_of_the_charges_tried_somewhere_in_the_gap": 6, "sites_by_unpaired_electrons": {"0": 6}, "bonds_of_the_added_C": {"Zr": {"mean_number": 4.0, "mean_length_angstrom": 2.22}}, "formation_energy_in_r2scan_ev": {"mean": 12.74, "standard_deviation": 0.32, "sites": 6}}], "film": {"cells": 6, "atoms_in_a_cell": {"O": 72, "Zr": 36}, "atoms_of_all_its_cells_by_number_of_bonds_in_r2scan": {"O": {"2": 12, "3": 262, "4": 156, "5": 2}, "Zr": {"5": 6, "6": 79, "7": 109, "8": 21, "9": 1}}, "density_in_r2scan_rvv10_g_per_cm3": 5.51, "static_dielectric_constant_in_r2scan": 21.55, "electronic_dielectric_constant_in_r2scan": 4.72, "gap_in_hse06_ev": 5.21, "gap_in_r2scan_ev": 4.05, "cells_found_to_trap_one_hole_stably_with_nothing_added_in_hse06": "6 of 6", "level_of_that_hole_above_valence_edge_in_hse06_ev": {"mean": 0.97, "standard_deviation": 0.06, "sites": 6}, "cells_found_to_trap_one_electron_stably_with_nothing_added_in_hse06": "6 of 6", "level_of_that_electron_above_valence_edge_in_hse06_ev": {"mean": 4.61, "standard_deviation": 0.12, "sites": 6}}, "run_times": ["a batch of r²SCAN relaxations in our DFT code, 145 runs (108 atoms): 10 to 798 s each on 16 vCPUs (AMD EPYC, Intel Xeon).", "a batch of HSE06 relaxations in our DFT code, 44 runs (2 to 108 atoms): 22 to 369 s each on 16 vCPUs (AMD EPYC).", "a batch of HSE06 single points in our DFT code, 6 runs (108 atoms): 425 to 644 s each on 16 vCPUs (AMD EPYC)."]}